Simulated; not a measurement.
{"formula": "Mg5Hg3", "space_group": "P6_3/mcm", "property": "optical response and colour of a metal", "method": {"name": "r²SCAN", "program": "dft", "known_error": "In our tests on 21 metals, its reflectance near 633 nm missed the measured one by 4 percentage points in the median, but by 19 to 28 in copper, TiN and AuAl₂, and in an earlier test by 38 in VN."}, "notes": ["The spectrum is that of independent particles, without local fields or spin–orbit coupling. The free electrons' damping isn't calculated, but taken as 0.1 eV. The transitions between bands are smeared by 0.1 eV, and their lifetimes, which would smooth peaks and dips, are left out.", "A reflectance is a flat surface's at normal incidence, and the colour is that of its mirror reflection in daylight. They and ε are means over polarisations. The film is free-standing and has that mean ε, and the sunlight is AM1.5G. The sphere is far smaller than the wavelength, and a value for a range is a mean over photon energy.", "The lowest plasmon is taken as the first energy at which ε₁ rises through zero with an ε₂ under 2, or under 5 if that zero is sharp. The strongest peak of energy loss can lie far higher. Over 8 eV ε₁ often grazes zero, so the plasmon can be many eV wide, and another zero could have counted. Its energy hasn't been tested against measurement."], "caution": "The crystal's structure or ground state is in some doubt; see the notes after the results.", "values": {"unscreened_plasma_energy_of_free_electrons_eV": 5.35, "least_unscreened_plasma_energy_over_polarisations_eV": 5.15, "polarisation_of_plasmon_and_onset": "along c", "lowest_plasmon_eV": 10.13, "interband_onset_eV": null, "reflectance_percent": {"450 nm": 80, "550 nm": 79, "633 nm": 79, "650 nm": 79}, "permittivity_at_633_nm": {"ε1": -25, "ε2": 22}, "interband_ε2": {"0.5 eV": 137, "0.75 eV": 122, "1 eV": 59, "1.25 eV": 39, "1.5 eV": 30, "2 eV": 20, "3 eV": 6.4, "5 eV": 1.6}, "plasmonic_quality_−ε1/ε2_at_633_nm": 1.2, "colour_CIELAB": {"L*": 91, "a*": 0, "b*": -1, "C*": 1}, "sunlight_absorbed_by_an_opaque_piece_percent": 19, "daylight_through_a_10_nm_film_percent": 18, "width_of_hyperbolic_range_eV": 0.0, "absorption_of_a_small_sphere_in_water_um2_per_um3": {"400 to 700 nm": 9.2, "700 to 1350 nm": 2.3}, "mean_interband_ε2_from_800_to_2500_nm": 74}, "structure": {"cell": {"a": 8.218, "c": 5.898}, "sites": [["Mg", "4d", "1/3", "2/3", 0], ["Mg", "6g", 0.2584, 0, 0.25], ["Hg", "6g", 0.6145, 0, 0.25]], "relaxed_in": "r²SCAN", "starting_structure": "a measured one from the Crystallography Open Database"}, "ground_state": {"method": "r²SCAN", "program": "dft", "energy_above_hull_meV_per_atom": 0, "magnetic_order": "none"}, "notes_on_the_results": {"notes": ["The free electrons' plasma energy is 5.35 eV (5.1 across c and 5.7 along c). The plasmon is given for light polarised along c, where the crystal conducts best. With the transitions between bands, the lowest plasmon lies at 10.13 eV, where that polarisation's ε₁ rises through zero and ε₂, with the free electrons' part, is 0.68.", "For light polarised along c, the ε₂ of the transitions between bands is already over 1 at 0.3 eV, the lowest energy that is looked at, so no onset is given. A clear window, in which it stays under 1 just above the plasmon, is looked for only where the plasmon lies under 5 eV.", "The absorption of a small sphere of it in water has no strong, clear peak between 0.5 and 5 eV, but rises to 299 μm² per μm³ by 5 eV. The sphere's plasmon needs ε₁ near −3.5 and a small ε₂.", "The remaining notes are on the crystal's structure and ground state.", "Learned potentials relaxed some other structures of this formula and put them higher, and DFT didn't calculate them, so one may still be lower."]}, "run_times": {"this_property": ["r²SCAN single point with independent-particle optics (16 atoms, 216 k-points, 210 bands, k·p interpolation between the k-points): 2.5 min on 4 vCPUs (AMD EPYC)."]}}